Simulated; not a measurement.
{"formula": "ZrPt", "space_group": "Cmcm", "property": "electron–phonon coupling and superconductivity", "method": {"name": "An attempt at harmonic phonons and their coupling to the electrons by linear response in PBEsol, with spin–orbit coupling", "program": "dft", "known_error": "In our tests on 11 heavy superconductors it gave 0.4 to 3.4 times the measured transition temperatures, and typically 0.8 times."}, "notes": ["The second relaxation has no spin–orbit coupling.", "It's in PBEsol since the DFT code's linear response in r²SCAN doesn't take spin–orbit coupling."], "values": {"electron_phonon_coupling_lambda": null, "superconducting_temperature_K": null}, "structure": {"cell": {"a": 3.441, "b": 10.397, "c": 4.28}, "sites": [["Zr", "4c", 0, 0.1411, 0.25], ["Pt", "4c", 0, 0.4077, 0.25]], "relaxed_in": "r²SCAN", "starting_structure": "a calculated one from the Materials Project"}, "ground_state": {"method": "r²SCAN", "program": "dft", "energy_above_hull_meV_per_atom": 0, "magnetic_order": "none"}, "notes_on_the_results": {"notes": ["No value is given. In PBEsol it has an imaginary harmonic phonon, of 4.1i meV at q = (0.5, 0.5, 0.5) in the reciprocal axes of the cell that is given. The crystal may distort, or be held by its atoms' own motion, or the functional may be wrong. A mode this small can also come from too few k-points. Over the two modes of that frequency, Pt has 57% of the atoms' mean square displacement and Zr 43%. That displacement is 58% along a and 40% along c. Of the mean square motion between Pt and its nearest neighbours (Zr and Pt), 3% is along the bonds and the rest across them. The run stops at the first phonon past about 2.5i meV, so any that it hadn't reached may be more strongly imaginary. There were 2 runs, in which the phonons' mesh, the k-points and the Fermi surface's mesh stood for supercells of the following widths. At 13, 38 and 103 Å, a calculated phonon was imaginary, at 0.9i meV. At 14, 29 and 116 Å, a calculated phonon was imaginary, at 4.1i meV. For the linear response, the crystal was first relaxed again in PBEsol, where its volume is 2.4% smaller."]}, "run_times": {"this_property": ["PBEsol single point (4 atoms, 144 k-points): 6 s on 4 vCPUs (AMD EPYC).", "PBEsol relaxation (4 atoms, 480 k-points, 6 steps): 15 s on 4 vCPUs (AMD EPYC).", "PBEsol relaxation (4 atoms, 3,000 k-points, 6 steps): 17 s on 16 vCPUs (AMD EPYC).", "PBEsol+SOC DFPT electron–phonon coupling with its ground state, Boltzmann resistivity and Eliashberg equations, stopped early after an imaginary phonon, 2 runs (4 atoms, 36-point q-mesh): 6.2 min (288 k-points) and 52 min (972 k-points) on 60 vCPUs (AMD EPYC).", "Together these used 58 vCPU-hours."]}}